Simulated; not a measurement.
{"formula": "La2CuSbS5", "space_group": "Ima2", "property": "infrared spectrum", "method": {"name": "r²SCAN, from the harmonic vibrations at Γ and the Born charges", "program": "dft", "known_error": "In our tests of r²SCAN on 200 measured infrared and Raman lines of 41 crystals, half of the frequencies were within 1.6% and nine in ten within 7%, soft ones worst, but no intensity was compared with a measurement."}, "notes": ["By symmetry, the optical modes are 11A2, seen in Raman spectra alone; and 13A1 + 12B1 + 15B2, seen in both Raman and infrared spectra.", "Only a few kinds of bond are examined in naming a mode's motion, so it may also stretch others.", "The lines are at their harmonic, transverse frequencies. Stability away from Γ wasn't calculated. Intensities are areas, averaged over directions and for a mole of the formula as it's written. A relative one has the largest as 100, and is null where symmetry forbids the line. Brackets give the direction of the field that is absorbed. Only the main shares of the kinetic energy are given.", "The values leave out spin–orbit coupling.", "The remaining notes are on the crystal's structure and ground state.", "r²SCAN puts Cu's and Ag's filled d levels too high, so such a compound's gap is typically 0.6 to 1.1 eV too narrow, and can close."], "caution": "Some of these results are doubtful; see the notes after them.", "values": {"infrared_active_lines": 40, "strongest_line_cm-1": 144, "its_intensity_km_per_mol": 817, "total_intensity_km_per_mol": 4918, "highest_polar_longitudinal_frequency_cm-1": 354, "lines": [{"frequency_cm-1": 22, "symmetry": "B1 (∥ a)", "relative_intensity": 34, "raman_active": true, "kinetic_energy": "La 51%, S 35%"}, {"frequency_cm-1": 45, "symmetry": "B1 (∥ a)", "relative_intensity": 26, "raman_active": true, "kinetic_energy": "Cu 61%, S 20%"}, {"frequency_cm-1": 52, "symmetry": "B2 (∥ b)", "relative_intensity": 4, "raman_active": true, "kinetic_energy": "Cu 81%"}, {"frequency_cm-1": 52, "symmetry": "A2", "relative_intensity": null, "raman_active": true, "kinetic_energy": "S 81%"}, {"frequency_cm-1": 58, "symmetry": "A1 (∥ c)", "relative_intensity": 2, "raman_active": true, "kinetic_energy": "Sb 74%"}, {"frequency_cm-1": 61, "symmetry": "B2 (∥ b)", "relative_intensity": 1, "raman_active": true, "kinetic_energy": "La 89%"}, {"frequency_cm-1": 72, "symmetry": "A2", "relative_intensity": null, "raman_active": true, "kinetic_energy": "Sb 41%, La 28%, Cu 19%"}, {"frequency_cm-1": 76, "symmetry": "B1 (∥ a)", "relative_intensity": 1, "raman_active": true, "kinetic_energy": "La 74%"}, {"frequency_cm-1": 77, "symmetry": "A1 (∥ c)", "relative_intensity": 3, "raman_active": true, "kinetic_energy": "La 88%"}, {"frequency_cm-1": 79, "symmetry": "B2 (∥ b)", "relative_intensity": 5, "raman_active": true, "kinetic_energy": "La 80%"}, {"frequency_cm-1": 83, "symmetry": "A2", "relative_intensity": null, "raman_active": true, "kinetic_energy": "La 43%, Cu 29%, S 22%"}, {"frequency_cm-1": 89, "symmetry": "A2", "relative_intensity": null, "raman_active": true, "kinetic_energy": "La 81%"}, {"frequency_cm-1": 97, "symmetry": "A1 (∥ c)", "relative_intensity": 0, "raman_active": true, "kinetic_energy": "Cu 49%, La 33%"}, {"frequency_cm-1": 101, "symmetry": "B2 (∥ b)", "relative_intensity": 22, "raman_active": true, "kinetic_energy": "La 34%, Sb 28%, S 21%"}, {"frequency_cm-1": 102, "symmetry": "B1 (∥ a)", "relative_intensity": 0, "raman_active": true, "kinetic_energy": "Cu 31%, La 31%, S 23%"}, {"frequency_cm-1": 110, "symmetry": "A1 (∥ c)", "relative_intensity": 4, "raman_active": true, "kinetic_energy": "La 62%, Sb 29%"}, {"frequency_cm-1": 124, "symmetry": "B2 (∥ b)", "relative_intensity": 48, "raman_active": true, "kinetic_energy": "La 52%, S 37%"}, {"frequency_cm-1": 125, "symmetry": "A1 (∥ c)", "relative_intensity": 1, "raman_active": true, "kinetic_energy": "Sb 41%, La 31%, Cu 17%"}, {"frequency_cm-1": 127, "symmetry": "B2 (∥ b)", "relative_intensity": 0, "raman_active": true, "kinetic_energy": "Sb 51%, Cu 30%"}, {"frequency_cm-1": 131, "symmetry": "A2", "relative_intensity": null, "raman_active": true, "kinetic_energy": "Sb 36%, Cu 29%, La 24%"}, {"frequency_cm-1": 131, "symmetry": "B1 (∥ a)", "relative_intensity": 4, "raman_active": true, "kinetic_energy": "Cu 31%, S 30%, La 29%"}, {"frequency_cm-1": 142, "symmetry": "B2 (∥ b)", "relative_intensity": 71, "raman_active": true, "kinetic_energy": "La 47%, S 41%"}, {"frequency_cm-1": 144, "symmetry": "A1 (∥ c)", "relative_intensity": 100, "raman_active": true, "kinetic_energy": "S 80%"}, {"frequency_cm-1": 145, "symmetry": "B1 (∥ a)", "relative_intensity": 0, "raman_active": true, "kinetic_energy": "S 48%, La 28%, Sb 16%"}, {"frequency_cm-1": 149, "symmetry": "B2 (∥ b)", "relative_intensity": 3, "raman_active": true, "kinetic_energy": "Sb 28%, Cu 27%, S 27%"}, {"frequency_cm-1": 152, "symmetry": "B1 (∥ a)", "relative_intensity": 3, "raman_active": true, "kinetic_energy": "S 82%"}, {"frequency_cm-1": 160, "symmetry": "A2", "relative_intensity": null, "raman_active": true, "kinetic_energy": "S 95%"}, {"frequency_cm-1": 168, "symmetry": "A1 (∥ c)", "relative_intensity": 42, "raman_active": true, "kinetic_energy": "S 88%"}, {"frequency_cm-1": 178, "symmetry": "B2 (∥ b)", "relative_intensity": 3, "raman_active": true, "kinetic_energy": "S 76%"}, {"frequency_cm-1": 178, "symmetry": "B1 (∥ a)", "relative_intensity": 43, "raman_active": true, "kinetic_energy": "S 84%"}, {"frequency_cm-1": 181, "symmetry": "A1 (∥ c)", "relative_intensity": 9, "raman_active": true, "kinetic_energy": "S 89%"}, {"frequency_cm-1": 183, "symmetry": "B2 (∥ b)", "relative_intensity": 8, "raman_active": true, "kinetic_energy": "S 93%"}, {"frequency_cm-1": 185, "symmetry": "A2", "relative_intensity": null, "raman_active": true, "kinetic_energy": "S 89%"}, {"frequency_cm-1": 187, "symmetry": "B1 (∥ a)", "relative_intensity": 18, "raman_active": true, "kinetic_energy": "S 86%"}, {"frequency_cm-1": 208, "symmetry": "B1 (∥ a)", "relative_intensity": 18, "raman_active": true, "kinetic_energy": "S 95%"}, {"frequency_cm-1": 212, "symmetry": "A2", "relative_intensity": null, "raman_active": true, "kinetic_energy": "S 97%"}, {"frequency_cm-1": 213, "symmetry": "A1 (∥ c)", "relative_intensity": 8, "raman_active": true, "kinetic_energy": "S 93%"}, {"frequency_cm-1": 235, "symmetry": "A2", "relative_intensity": null, "raman_active": true, "kinetic_energy": "S 99%"}, {"frequency_cm-1": 238, "symmetry": "A1 (∥ c)", "relative_intensity": 9, "raman_active": true, "kinetic_energy": "S 98%"}, {"frequency_cm-1": 238, "symmetry": "B2 (∥ b)", "relative_intensity": 2, "raman_active": true, "kinetic_energy": "S 98%"}, {"frequency_cm-1": 251, "symmetry": "B2 (∥ b)", "relative_intensity": 0, "raman_active": true, "kinetic_energy": "S 97%"}, {"frequency_cm-1": 290, "symmetry": "B2 (∥ b)", "relative_intensity": 32, "raman_active": true, "kinetic_energy": "S 88%"}, {"frequency_cm-1": 298, "symmetry": "A1 (∥ c)", "relative_intensity": 0, "raman_active": true, "kinetic_energy": "S 94%", "motion": "stretches Cu–S"}, {"frequency_cm-1": 298, "symmetry": "B1 (∥ a)", "relative_intensity": 28, "raman_active": true, "kinetic_energy": "S 89%"}, {"frequency_cm-1": 299, "symmetry": "A2", "relative_intensity": null, "raman_active": true, "kinetic_energy": "S 91%", "motion": "stretches Cu–S"}, {"frequency_cm-1": 330, "symmetry": "B2 (∥ b)", "relative_intensity": 2, "raman_active": true, "kinetic_energy": "S 88%"}, {"frequency_cm-1": 331, "symmetry": "B1 (∥ a)", "relative_intensity": 20, "raman_active": true, "kinetic_energy": "S 77%, Cu 22%", "motion": "stretches Cu–S"}, {"frequency_cm-1": 332, "symmetry": "A1 (∥ c)", "relative_intensity": 13, "raman_active": true, "kinetic_energy": "S 92%"}, {"frequency_cm-1": 339, "symmetry": "A2", "relative_intensity": null, "raman_active": true, "kinetic_energy": "S 96%", "motion": "stretches Cu–S"}, {"frequency_cm-1": 346, "symmetry": "B2 (∥ b)", "relative_intensity": 5, "raman_active": true, "kinetic_energy": "S 82%, Cu 17%", "motion": "stretches Cu–S"}, {"frequency_cm-1": 348, "symmetry": "A1 (∥ c)", "relative_intensity": 7, "raman_active": true, "kinetic_energy": "S 97%", "motion": "stretches Cu–S"}]}, "structure": {"cell": {"a": 13.302, "b": 7.603, "c": 7.71}, "sites": [["La", "4a", 0, 0, 0], ["La", "4b", 0.25, 0.1372, 0.387], ["Cu", "4a", 0, 0, 0.5357], ["Sb", "4b", 0.25, 0.6766, 0.2217], ["S", "4b", 0.25, 0.5111, 0.4994], ["S", "8c", 0.1019, 0.6574, 0.8327], ["S", "8c", 0.1044, 0.1815, 0.6717]], "relaxed_in": "r²SCAN", "starting_structure": "a calculated one from the Materials Project"}, "ground_state": {"method": "r²SCAN", "program": "dft", "energy_above_hull_meV_per_atom": 2, "magnetic_order": "none"}, "notes_on_the_results": {"notes": ["The Born charges, as means over directions and each element's atoms, are 4.58 for La, 0.72 for Cu, 3.84 for Sb and −2.75 for S. A line's dipole needn't follow from the mean Born charges, since their principal values run from 0.43 to 1.19 for Cu, from 2.22 to 5.22 for Sb and from −3.79 to −1.76 for S.", "The polar mode at 22 cm⁻¹ is so soft that a small error in the forces would move it far."]}, "run_times": {"this_property": ["r²SCAN DFPT Γ-point phonons, permittivity and Born charges with their ground state (18 atoms, 36 k-points, further k-points of its own for the field's response): 92 s on 16 vCPUs (AMD EPYC).", "r²SCAN DFPT Γ-point phonons with their ground state (18 atoms, 144 k-points): 2.6 min on 16 vCPUs (AMD EPYC).", "Together these used 66 vCPU-minutes."]}}